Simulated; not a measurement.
{"formula": "C12H24INaO6", "space_group": "R-3", "property": "spin–orbit splittings at the band edges", "method": {"name": "r²SCAN with spin–orbit coupling", "program": "dft", "known_error": "In our tests on 11 semiconductors with no atom heavier than tellurium, r²SCAN's split-off energies were typically 5% under the measured ones (in Carrier and Wei, arXiv:cond-mat/0403409), while its gaps are usually too narrow, and its spin splittings have had only one test against measurement (Sakano et al., arXiv:1205.3005)."}, "notes": ["The bands, and so the gap, were made self-consistent with spin–orbit coupling, with no atom moved.", "The crystal has an inversion, which with time reversal keeps every level twofold, so no band's spins are split.", "Coordinates of k are in the reciprocal axes of the conventional cell.", "The remaining notes are on the crystal's structure and ground state.", "The gap in r²SCAN+rVV10 is typically 20 to 30% too narrow, by our tests.", "With spin–orbit coupling a gap in r²SCAN+rVV10 is usually too narrow, so it needn't be nearer the real one than the gap without."], "caution": "The crystal's structure or ground state is in some doubt; see the notes after the results.", "values": {"r²SCAN_gap_without_the_coupling_eV": 4.9, "r²SCAN_gap_with_the_coupling_eV": 4.66, "valence_top_at": "zone-boundary point k = (0.5, 0, 0.5)", "conduction_bottom_at": "Γ", "valence_split_off_energy_eV": 0.84, "valence_spin_splitting_meV": 0, "valence_spin_splitting_coefficient_α_eV_Å": 0, "conduction_spin_splitting_meV": 0, "conduction_spin_splitting_coefficient_α_eV_Å": 0}, "structure": {"cell": {"a": 10.627, "c": 12.274}, "sites": [["Na", "3a", 0, 0, 0], ["H", "18f", -0.0008, 0.4863, 0.305], ["H", "18f", 0.0159, 0.8857, 0.2509], ["H", "18f", 0.0315, 0.7316, 0.2143], ["H", "18f", 0.0216, 0.7528, 0.7202], ["C", "18f", 0.0149, 0.5262, 0.3885], ["C", "18f", 0.0411, 0.2225, 0.7852], ["O", "18f", 0.0769, 0.2079, 0.8951], ["I", "3b", 0, 0, 0.5]], "relaxed_in": "r²SCAN+rVV10", "starting_structure": "a measured one from the Crystallography Open Database"}, "ground_state": {"method": "r²SCAN+rVV10", "program": "dft", "energy_above_hull_meV_per_atom": 199, "magnetic_order": "none"}, "notes_on_the_results": {"notes": ["Without the coupling, the valence edge at the zone-boundary point k = (0.5, 0, 0.5) has three levels within 117 meV. With it, the second pair of levels there lies 70 meV lower than the first, and the third 877 meV lower. That fits one threefold level which the crystal field has split, with a split-off energy of 838 meV, though the levels' orbitals weren't examined.", "Without the coupling, the conduction edge isn't a threefold level that lies clear of the other bands, so it gets no split-off energy.", "The remaining notes are on the crystal's structure and ground state.", "Its volume ends 5% smaller than in the measured structure from which it began."]}, "run_times": {"this_property": ["r²SCAN single point (44 atoms, 3×3×3 k-mesh): 14 s on 4 vCPUs (AMD EPYC).", "r²SCAN single point (44 atoms, 108 k-points): 9 s on 16 vCPUs (AMD EPYC).", "r²SCAN single point with band energies, 2 runs (44 atoms, 3×3×3 k-mesh): 6 s (bands at 10 k-points) and 7 s (bands at 27 k-points) on 16 vCPUs (AMD EPYC).", "r²SCAN+SOC single point with band energies (44 atoms, 3×3×3 k-mesh, with a search for the band edges over many further k-points): 12 s on 16 vCPUs (AMD EPYC).", "Together these used 10 vCPU-minutes."]}}